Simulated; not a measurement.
{"formula": "CaMg2CuAu4", "space_group": "R-3m", "property": "Bader charges", "method": {"name": "r²SCAN, with Bader's analysis of the density", "program": "our DFT code", "known_error": "In our tests on over 100 crystals, our DFT code's and VASP's mean charges of an element differed by 0.01 e in the median, and by about 0.3 e at most, in perchlorates, where our DFT code's match a calculation with all the electrons."}, "notes": ["Sites are numbered by element in the order of the structure's list, and are given only where an element's atoms differ by 0.05 e or more.", "A Bader charge is not an oxidation state: in a salt it's usually smaller, and in an alloy it also counts how the atoms share the space.", "Our own script averages the atoms' charges, and gives any maximum of the density on a bond between two like atoms of a non-metal or metalloid to those atoms.", "Electrons between the atoms, as in an electride, count as an atom's unless the density has a maximum there.", "The values leave out spin–orbit coupling."], "values": {"mean_charges_e": {"Ca": 1.44, "Mg": 1.6, "Cu": 0.25, "Au": -1.22}, "charges_of_unlike_sites_e": {"Au1": -1.03, "Au2": -1.42}, "mean_basin_volumes_Å3": {"Ca": 13.8, "Mg": 6.0, "Cu": 12.2, "Au": 28.4}}, "structure": {"cell": {"a": 4.537, "c": 25.484}, "sites": [["Ca", "3a", 0, 0, 0], ["Mg", "6c", 0, 0, 0.2383], ["Cu", "3b", 0, 0, 0.5], ["Au", "6c", 0, 0, 0.1296], ["Au", "6c", 0, 0, 0.3981]], "relaxed_in": "r²SCAN", "starting_structure": "a calculated one from the Alexandria database"}, "ground_state": {"method": "r²SCAN", "program": "our DFT code", "energy_above_hull_meV_per_atom": 89, "magnetic_order": "none"}, "run_times": {"this_property": ["Our DFT code, r²SCAN single point with Bader charges (8 atoms, 722 k-points): 29 s on 4 vCPUs (AMD EPYC)."]}}